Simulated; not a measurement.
{"formula": "Mg2Pt2Zn3", "space_group": "C2/m", "property": "optical response and colour of a metal", "method": {"name": "r²SCAN", "program": "dft", "known_error": "In our tests on 21 metals, its reflectance near 633 nm missed the measured one by 4 percentage points in the median, but by 19 to 28 in copper, TiN and AuAl₂, and in an earlier test by 38 in VN."}, "notes": ["The spectrum is that of independent particles, without local fields or spin–orbit coupling. The free electrons' damping isn't calculated, but taken as 0.1 eV. The transitions between bands are smeared by 0.1 eV, and their lifetimes, which would smooth peaks and dips, are left out.", "A reflectance is a flat surface's at normal incidence, and the colour is that of its mirror reflection in daylight. They and ε are means over polarisations. The film is free-standing and has that mean ε, and the sunlight is AM1.5G. The sphere is far smaller than the wavelength, and a value for a range is a mean over photon energy.", "The lowest plasmon is taken as the first energy at which ε₁ rises through zero with an ε₂ under 2, or under 5 if that zero is sharp. The strongest peak of energy loss can lie far higher. Over 8 eV ε₁ often grazes zero, so the plasmon can be many eV wide, and another zero could have counted. Its energy hasn't been tested against measurement."], "structure": {"cell": {"a": 9.035, "b": 3.777, "c": 6.209, "beta": 95.56}, "sites": [["Mg", "4i", 0.1363, 0, 0.4267], ["Pt", "4i", 0.4206, 0, 0.2658], ["Zn", "2a", 0, 0, 0], ["Zn", "4i", 0.2847, 0, 0.8672]], "relaxed_in": "r²SCAN", "starting_structure": "a calculated one from the Alexandria database"}, "values": {"unscreened_plasma_energy_of_free_electrons_eV": 5.76, "least_unscreened_plasma_energy_over_polarisations_eV": 4.56, "polarisation_of_plasmon_and_onset": "in the direction in which the crystal conducts best", "lowest_plasmon_eV": 15.06, "interband_onset_eV": null, "reflectance_percent": {"450 nm": 54, "550 nm": 55, "633 nm": 57, "650 nm": 58}, "permittivity_at_633_nm": {"ε1": -1.9, "ε2": 15}, "interband_ε2": {"0.5 eV": 46, "0.75 eV": 44, "1 eV": 43, "1.25 eV": 26, "1.5 eV": 17, "2 eV": 15, "3 eV": 13, "5 eV": 6.6}, "plasmonic_quality_−ε1/ε2_at_633_nm": 0.12, "colour_CIELAB": {"L*": 79, "a*": 0, "b*": 0, "C*": 1}, "sunlight_absorbed_by_an_opaque_piece_percent": 35, "daylight_through_a_10_nm_film_percent": 25, "width_of_hyperbolic_range_eV": 0.0, "absorption_of_a_small_sphere_in_water_um2_per_um3": {"400 to 700 nm": 17, "700 to 1350 nm": 4.9}, "mean_interband_ε2_from_800_to_2500_nm": 35}, "ground_state": {"method": "r²SCAN", "program": "dft", "energy_above_hull_meV_per_atom": 48, "magnetic_order": "none"}, "notes_on_the_results": {"notes": ["The free electrons' plasma energy is 5.76 eV (7.0 along b, 5.5 at 29° from a and 4.6 at 34° from c). The plasmon is given for light polarised in the direction in which the crystal conducts best. With the transitions between bands, the lowest plasmon lies at 15.06 eV, where that polarisation's ε₁ rises through zero and ε₂, with the free electrons' part, is 1.1.", "Up to 8 eV, the mean ε₂ of the transitions between bands has local peaks of 52 at 0.9 eV and 19 at 2.3 eV. For light polarised in the direction in which the crystal conducts best, the ε₂ of the transitions between bands is already over 1 at 0.3 eV, the lowest energy that is looked at, so no onset is given. A clear window, in which it stays under 1 just above the plasmon, is looked for only where the plasmon lies under 5 eV.", "At 633 nm, by axis, ε is −9.2 + 10i along b, −5.1 + 16i at 16° from c and 8.7 + 19i at 22° from a. Depending on the polarisation, the reflectance runs from 48 to 66%, a contrast of 18 points.", "The absorption of a small sphere of it in water has no strong, clear peak between 0.5 and 5 eV, but rises to 81 μm² per μm³ by 5 eV. The sphere's plasmon needs ε₁ near −3.5 and a small ε₂.", "From 1.64 eV to 2.35 eV, ε₁ is negative for one polarisation and positive for another, and that is the widest of several such stretches. But to count as hyperbolic it has to be larger in size than ε₂ in both, and no such range is 0.05 eV wide. Within that stretch it comes nearest at 1.88 eV, where ε is −11 + 11i along b and 7.9 + 17i at 25° from a.", "The remaining notes are on the crystal's structure and ground state.", "Another structure of this formula, one from Alexandria in space group C2/m too but with its atoms arranged differently, lies 11 meV per atom below the crystal."]}, "run_times": {"this_property": ["r²SCAN single point with independent-particle optics (7 atoms, 576 k-points, 90 bands, k·p interpolation between the k-points): 1.7 min on 4 vCPUs (Intel Xeon)."]}}